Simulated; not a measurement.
{"formula": "Mg3Ag2Ga4Al2", "space_group": "P-3m1", "property": "electric field gradients and quadrupole couplings", "method": {"name": "r²SCAN", "program": "dft", "known_error": "In our tests on 74 crystals, 83 quadrupole couplings of various elements lay typically 10% from the measured ones, and within 25% four times in five, though small ones can be far off."}, "notes": ["The gradients are for atoms at rest. Vzz is the tensor's principal value of largest size. A coupling is the size of eQVzz/h, for the isotope's tabulated quadrupole moment Q (Stone, IAEA, INDC(NDS)-0833, 2021). A site's number counts its element's sites in the structure's order."], "caution": "Some of these results are doubtful; see the notes after them.", "structure": {"cell": {"a": 4.375, "c": 12.443}, "sites": [["Mg", "1a", 0, 0, 0], ["Mg", "2c", 0, 0, 0.2603], ["Ag", "2d", "1/3", "2/3", 0.1438], ["Ga", "2d", "1/3", "2/3", 0.3626], ["Ga", "2d", "1/3", "2/3", 0.8997], ["Al", "2d", "1/3", "2/3", 0.5727]], "relaxed_in": "r²SCAN", "starting_structure": "a calculated one from the Alexandria database"}, "values": {"sites": {"Mg1": {"Vzz_1e21_V_per_m2": 0.33, "asymmetry": 0.0, "isotope": "25Mg", "quadrupole_coupling_size_MHz": 1.6, "highest_NQR_line_MHz": 0.481}, "Mg2": {"Vzz_1e21_V_per_m2": 0.33, "asymmetry": 0.0, "isotope": "25Mg", "quadrupole_coupling_size_MHz": 1.61, "highest_NQR_line_MHz": 0.483}, "Ag": {"Vzz_1e21_V_per_m2": 1.15, "asymmetry": 0.0}, "Ga1": {"Vzz_1e21_V_per_m2": null}, "Ga2": {"Vzz_1e21_V_per_m2": 10.4, "asymmetry": 0.0, "isotope": "69Ga", "quadrupole_coupling_size_MHz": 43.2, "highest_NQR_line_MHz": 21.6}, "Al": {"Vzz_1e21_V_per_m2": 0.08, "asymmetry": 0.0, "Vzz_axis": "along c (towards a neighbouring Ga)", "isotope": "27Al", "quadrupole_coupling_size_MHz": 0.288, "highest_NQR_line_MHz": 0.086}}}, "ground_state": {"method": "r²SCAN", "program": "dft", "energy_above_hull_meV_per_atom": 56, "magnetic_order": "none"}, "notes_on_the_results": {"notes": ["In 10²¹ V/m², Vzz comes out as −0.15 (asymmetry 0.00) at Ga1. That isn't given as a value, since it changes much with the k-points.", "At Al, a coarser mesh of k-points changes the gradient by 16%.", "By Löwdin's projections, Al's p orbital along the axis of Vzz holds 0.65 electrons, and the two across it 0.65 each on average. These counts move charge from anions to cations, so they compare only between sites with like neighbours, and to about 0.03 electron. In our tests an imbalance of under 0.2 electron followed the gradient poorly.", "At Mg1, Mg2, Ag and Ga2, a coarser mesh of k-points may change the gradient by up to a quarter, or by 0.04 × 10²¹ V/m² where it is small."]}, "run_times": {"this_property": ["r²SCAN single point with electric field gradients (11 atoms, 900 k-points): 14 s on 16 vCPUs (AMD EPYC).", "r²SCAN single point with electric field gradients (11 atoms, 484 k-points): 18 s on 4 vCPUs (AMD EPYC).", "r²SCAN single point (11 atoms, 484 k-points): 21 s on 4 vCPUs (AMD EPYC).", "Together these used 6.3 vCPU-minutes."]}}